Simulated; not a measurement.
{"material": "amorphous Zr₆₀Hf₄₀ oxynitride with 50% N", "family": "amorphous high-κ oxides", "design": {"base": "Hf", "second": "Zr", "second_percent": 60, "third": null, "third_percent": 0, "fourth": null, "fourth_percent": 0, "nitrogen": 50}, "nominal_atomic_percent": {"Hf": 15.38, "N": 30.77, "O": 30.77, "Zr": 23.08}, "method": "One cell of this glass, which learned potentials quenched from the melt and DFT then relaxed. One cell's values scatter about the glass's. Springs kept the hot anions from pairing. So fast a quench leaves more disorder than a real glass has, and the composition may really crystallise or unmix. VASP then calculated the cells in r²SCAN+rVV10 at one k-point, without spin. A cell counts as relaxed if no force is over 0.15 eV/Å. A learned potential proposes how the ions follow a strain or a field, and directions in which it slides are pinned. That can leave one cell's modulus a fifth too high. The moduli are Voigt's averages, an upper bound. Neighbours are counted within 1.32 times the cation's usual distance to its three nearest anions, and their means are over the cations. The mean bond length averages each kind of bond's median. The formation energy is from the elements' crystals and molecules, whose runs had their own cutoff and k-meshes, with no correction. The electrons' responses are plain r²SCAN's. The spectrum is of independent electrons on a finer mesh, with the empty bands raised by HSE06's shift. Tauc's line is fitted where α is 30,000 to 200,000 per cm, and no gap is given where it ends well below the cells' lowest transitions. The index is at 633 nm, from ε∞ in a finite field, with that spectrum's dispersion.", "check_against_measurements": {"summary": "Against measurements on dense films and bulk glasses of oxides and oxynitrides, this method's mean error, and its root-mean-square error in a change, were: density 1% low and 5% (45 cases); Young's modulus 18% low and 21% (29 cases); index 1% high and 3% (34 cases); dielectric constant κ 3% low and 37% (76 cases); Tauc gap 13% low and 23% (31 cases, and 1 with no value). Over amorphous materials of all sorts, they were 1% high and 2% for 50 bond lengths, and 1% high and 13% for 53 coordination numbers. No formation energy or thermal conductivity was compared.", "properties": {"density": {"bar": "met", "least_change_taken_as_resolved": "12%"}, "Young's modulus": {"bar": "missed, with an error in a change of 21% (23% among films), against a bar of 11% and 64% for predicting no change", "least_change_taken_as_resolved": "26%"}, "refractive index": {"bar": "missed, with an error in a change of 4.1% among films, against a bar of 3.5% and 19% for predicting no change", "least_change_taken_as_resolved": "7%"}, "dielectric constant κ": {"bar": "missed, with an error in a change of 37% (45% among films), against a bar of 15% and 90% for predicting no change", "least_change_taken_as_resolved": "57%"}, "Tauc gap": {"bar": "missed, with an error in a change of 23%, against a bar of 9% and 39% for predicting no change", "least_change_taken_as_resolved": "26%"}, "mean bond length": {"bar": "missed, with an error in a change of 2.7% among films, against a bar of 2% and 22% for predicting no change", "least_change_taken_as_resolved": "4%"}, "mean coordination number": {"bar": "missed, with an error in a change of 13% (15% among films), against a bar of 10% and 69% for predicting no change", "least_change_taken_as_resolved": "17%"}}}, "known_limit": "In the comparison with measurements, five of nine films with much La or Zr had a calculated κ of 1.6 to 1.8 times the measured one, though two of LaLuO₃ had a third too little. So a rise in κ that comes from adding either may not be real.", "atoms_in_the_cell": {"Hf": 16, "N": 32, "O": 32, "Zr": 24}, "density_g_per_cm3": 7.194, "youngs_modulus_gpa": 145.943, "mean_coordination": 5.8, "mean_bond_length_angstrom": 2.14, "formation_energy_ev_per_atom": -2.623, "bulk_modulus_gpa": 133.539, "shear_modulus_gpa": 55.372, "failures": [], "structure_from_the_learned_potential": {"cubic_cell_side_angstrom": 11.118, "positions_angstrom": {"Hf": [[9.009, 7.942, 6.501], [0.855, 8.852, 5.614], [1.655, 8.971, 10.705], [9.564, 0.971, 2.526], [4.038, 9.322, 7.647], [7.924, 3.684, 2.843], [2.85, 0.617, 5.27], [10.99, 4.185, 9.818], [8.04, 1.945, 5.594], [7.093, 9.307, 1.196], [5.27, 1.777, 8.034], [4.816, 6.327, 2.249], [4.465, 4.076, 10.147], [2.205, 3.051, 8.051], [1.67, 1.676, 10.651], [4.594, 5.753, 7.741]], "N": [[9.968, 9.064, 4.986], [4.127, 4.705, 1.013], [7.348, 3.626, 4.798], [0.064, 9.653, 9.763], [5.231, 2.091, 10.175], [8.634, 10.221, 2.644], [6.038, 7.34, 1.01], [3.135, 7.555, 0.925], [10.008, 3.004, 3.048], [5.996, 9.321, 10.433], [2.043, 5.466, 2.606], [5.022, 2.58, 3.134], [11.017, 2.15, 9.577], [8.595, 7.989, 8.657], [3.547, 10.907, 3.311], [0.298, 4.524, 4.9], [7.14, 2.2, 7.417], [2.212, 3.65, 10.247], [8.577, 9.861, 10.793], [4.088, 10.058, 5.805], [6.011, 5.579, 9.517], [3.358, 6.089, 9.501], [11.055, 0.679, 1.078], [2.298, 7.819, 4.436], [4.155, 3.669, 8.047], [6.061, 9.574, 3.201], [6.499, 5.342, 2.862], [9.262, 4.325, 8.678], [11.045, 7.053, 6.692], [0.808, 4.677, 8.039], [5.303, 10.869, 8.407], [8.335, 5.976, 6.586]], "O": [[7.757, 7.797, 4.648], [9.011, 5.396, 2.459], [0.853, 6.985, 10.048], [8.672, 7.861, 1.396], [5.502, 5.161, 6.028], [8.431, 1.733, 10.426], [2.462, 2.036, 1.398], [4.99, 7.041, 4.156], [3.453, 9.154, 9.681], [6.752, 0.668, 4.694], [1.549, 1.553, 3.788], [7.335, 3.941, 0.781], [0.255, 8.385, 1.057], [8.956, 0.162, 8.459], [9.808, 2.718, 6.521], [5.9, 0.217, 0.986], [7.664, 9.588, 6.649], [0.805, 9.66, 3.158], [7.677, 1.708, 2.234], [5.197, 7.749, 7.929], [3.388, 4.153, 4.515], [2.527, 10.795, 0.313], [1.295, 10.741, 5.869], [0.234, 4.838, 0.628], [2.891, 6.012, 6.674], [2.735, 1.245, 8.991], [10.983, 6.878, 3.25], [9.62, 0.92, 4.605], [8.981, 6.147, 10.576], [1.697, 2.253, 6.277], [4.423, 1.726, 6.088], [2.115, 8.588, 7.395]], "Zr": [[5.486, 0.512, 3.002], [10.247, 5.002, 6.712], [1.668, 7.63, 2.493], [7.698, 9.887, 4.536], [6.854, 6.019, 4.8], [4.629, 10.864, 10.38], [10.032, 8.71, 2.933], [3.294, 3.485, 2.48], [2.197, 5.63, 0.187], [6.852, 2.063, 0.32], [7.66, 6.038, 1.04], [1.503, 6.729, 8.092], [4.217, 9.004, 4.176], [7.487, 9.812, 8.779], [10.044, 0.11, 10.314], [9.758, 8.153, 10.516], [10.944, 4.851, 2.689], [5.172, 3.305, 5.061], [4.851, 7.509, 10.361], [8.947, 2.28, 8.469], [1.713, 0.179, 2.252], [0.07, 2.418, 4.94], [7.936, 5.939, 8.752], [2.054, 5.67, 4.837]]}}, "structure_relaxed_by_dft": {"cubic_cell_side_angstrom": 11.15, "positions_angstrom": {"Hf": [[9.02, 7.972, 6.515], [0.85, 8.886, 5.584], [1.686, 9.023, 10.754], [9.594, 0.985, 2.557], [4.034, 9.334, 7.672], [7.908, 3.707, 2.825], [2.836, 0.613, 5.317], [10.887, 4.275, 9.874], [8.1, 1.975, 5.566], [7.122, 9.322, 1.183], [5.292, 1.763, 8.03], [4.865, 6.383, 2.24], [4.528, 4.047, 10.198], [2.184, 3.098, 8.114], [1.658, 1.735, 10.721], [4.582, 5.742, 7.77]], "N": [[9.972, 9.045, 4.94], [4.161, 4.771, 1.014], [7.35, 3.656, 4.795], [0.074, 9.681, 9.808], [5.247, 2.063, 10.192], [8.656, 10.247, 2.632], [6.088, 7.358, 0.96], [3.17, 7.593, 0.963], [9.988, 3.003, 3.159], [6.016, 9.374, 10.467], [2.032, 5.456, 2.631], [5.093, 2.59, 3.122], [11.041, 2.231, 9.658], [8.598, 8.015, 8.691], [3.559, 10.936, 3.359], [0.333, 4.528, 4.935], [7.164, 2.154, 7.387], [2.292, 3.682, 10.31], [8.622, 9.895, 10.803], [4.076, 10.077, 5.82], [6.007, 5.617, 9.537], [3.337, 6.146, 9.518], [11.096, 0.682, 1.121], [2.3, 7.794, 4.442], [4.168, 3.671, 8.107], [6.078, 9.596, 3.197], [6.577, 5.432, 2.858], [9.231, 4.309, 8.655], [11.046, 7.086, 6.716], [0.75, 4.732, 8.13], [5.282, 10.895, 8.435], [8.355, 5.998, 6.604]], "O": [[7.642, 7.868, 4.82], [9.055, 5.327, 2.332], [0.849, 7.048, 10.097], [8.718, 7.882, 1.333], [5.491, 5.153, 6.057], [8.431, 1.731, 10.432], [2.474, 2.048, 1.457], [4.962, 7.032, 4.171], [3.463, 9.179, 9.709], [6.803, 0.68, 4.687], [1.518, 1.498, 3.833], [7.256, 3.952, 0.752], [0.318, 8.499, 1.09], [9.055, 0.157, 8.491], [9.836, 2.727, 6.532], [5.913, 0.217, 0.996], [7.756, 9.693, 6.694], [0.855, 9.661, 3.253], [7.732, 1.723, 2.214], [5.187, 7.76, 7.93], [3.443, 4.139, 4.506], [2.541, 10.852, 0.312], [1.277, 10.772, 5.924], [0.261, 4.864, 0.645], [2.863, 5.984, 6.732], [2.673, 1.288, 9.034], [10.949, 6.878, 3.155], [9.666, 0.866, 4.635], [9.08, 6.099, 10.547], [1.719, 2.261, 6.329], [4.429, 1.724, 6.108], [2.113, 8.601, 7.391]], "Zr": [[5.511, 0.493, 3.009], [10.29, 5.022, 6.724], [1.669, 7.589, 2.495], [7.754, 9.928, 4.56], [6.84, 6.043, 4.845], [4.632, 10.906, 10.418], [10.104, 8.78, 2.868], [3.36, 3.515, 2.462], [2.216, 5.624, 0.144], [6.867, 2.049, 0.326], [7.704, 6.047, 0.981], [1.484, 6.778, 8.125], [4.232, 9.025, 4.188], [7.542, 9.869, 8.791], [10.096, 0.116, 10.366], [9.809, 8.174, 10.51], [10.976, 4.844, 2.708], [5.215, 3.285, 5.067], [4.876, 7.538, 10.369], [8.954, 2.253, 8.476], [1.736, 0.164, 2.278], [0.081, 2.395, 5.0], [7.936, 5.94, 8.743], [2.116, 5.641, 4.853]]}}, "run_times": ["melt and quench on the learned potential PET-MAD-S 1.6 (with VASP's single points, to correct its pressure), 6 runs (104 atoms): 4,385 to 14,986 s each on 4 vCPUs (AMD EPYC, Intel Xeon).", "r²SCAN+rVV10 relaxation in VASP, 6 runs (104 atoms): 542 to 998 s each on 16 vCPUs (AMD EPYC, Intel Xeon).", "r²SCAN response to a field in VASP, 4 runs (104 atoms): 1,473 to 3,708 s each on 16 vCPUs (AMD EPYC, Intel Xeon).", "r²SCAN+rVV10 force constants in VASP, 4 runs (104 atoms): 603 to 1,219 s each on 16 vCPUs (AMD EPYC).", "r²SCAN+rVV10 elastic constants in VASP, 6 runs (104 atoms): 1,011 to 1,607 s each on 16 vCPUs (AMD EPYC).", "HSE06 levels in VASP, 4 runs (104 atoms): 299 to 371 s each on 16 vCPUs (AMD EPYC, Intel Xeon).", "r²SCAN optical spectrum in VASP, 4 runs (104 atoms): 624 to 1,466 s each on 16 vCPUs (AMD EPYC, Intel Xeon)."]}